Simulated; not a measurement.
{"material": "A monolayer of Ga₂SeTe₂ (Te–Ga–Se–Ga–Te from the bottom), of α-In₂Se₃'s type", "series": ["Monolayers of α-In₂Se₃'s type, with X–Ga–Se–Ga–X from the bottom: the element X changes", "Monolayers of α-In₂Se₃'s type, with Te–X–Se–X–Te from the bottom: the element X changes", "Monolayers of α-In₂Se₃'s type, with Te–Ga–X–Ga–Te from the bottom: the element X changes", "Monolayers of α-In₂Se₃'s type, with X–Ga–Se–Ga–Te from the bottom: the element X changes", "Monolayers of α-In₂Se₃'s type, with Te–X–Se–Ga–Te from the bottom: the element X changes", "Monolayers of α-In₂Se₃'s type, with Te–Ga–Se–X–Te from the bottom: the element X changes"], "method": "Plane-wave PAW DFT in VASP, with static nuclei and a dipole correction, for a free-standing layer. It's relaxed in r²SCAN+rVV10 at 600 eV and 9×9 k-points, and everything is relaxed again in each of r²SCAN, PBEsol and LDA. In r²SCAN+rVV10, r²SCAN, PBEsol and LDA, in which some of its forms have small gaps, the energies of its path and forms are instead from single points on those structures, with 18×18 k-points. The search's forms have no such points. The polar form's lattice is relaxed. HSE06 gives single points on the r²SCAN+rVV10 structures, at 350 eV and 6×6 k-points. Levels are generalised Kohn–Sham ones, on the mesh and the lines of symmetry, or for HSE06 on its mesh and at the main method's edges and valleys. Spin–orbit coupling is left out unless it's named, and starts with spin were tried in r²SCAN+rVV10. The layer's type of structure is assumed, and it may never have been made in that form. The polar form is tested by shaking it and relaxing it again without symmetry, in one cell. A reversal is the same in every cell, on the polar form's lattice. Its path is a climbing-image elastic band without symmetry, by way of the lowest of several forms that lie midway between the polarities. Any other of those that lies under that band's top gets a band too, and the lowest top, to within 1%, is the barrier. It's tested for a lower way beside it, by its curvatures or, if it's a midway form, by a shake. HSE06's barrier is only the highest of its energies at the summits and wells of r²SCAN+rVV10's path, and not its own saddle's. Real layers switch by nuclei and moving walls, so the barrier gives no coercive field or Curie temperature. The FFT grids are set by hand, so that compared runs share them, and VASP warns wherever one is under its accurate size.", "definitions": "The cell is hexagonal, with 5 atoms. In the polar form the planes are stacked as AbBcA from the bottom, so that the lower metal is fourfold and the upper one sixfold, and reversal swaps those. The polar shift is the middle anion's height over the metals' mean. A metal counts as sixfold if its second distance to that anion is under 1.38 times its first, unless both metals' are over 1.3 times and they have slid over 0.3 of the lattice constant from the stacking AbCaB. The potential's step is the electrostatic potential in the vacuum above less that below, and so is positive where the dipole points up. An electron's vacuum level is that much higher below than above. The polarisation is the dipole per area, which is ε₀ times the step. The barrier is the top of the path over the polar form, with that form's lattice held.", "known_errors": ["Against measurements, r²SCAN+rVV10's mean absolute error, as a share of their mean, is 0.4% for lattice constants (16 values; 8% in changes between like cases, with 15 of 16 the right way; mark met); 21% for polar displacements in the types of NbOI₂ and CuInP₂S₆ (8 values, mostly too low; 33% in changes between like cases, with 5 of 5 the right way; mark missed); 5% for the metals' pairing in NbOI₂'s type (3 values, mostly too high; 16% in changes between like cases, with 3 of 3 the right way; mark met); and it's right on whether one cell is polar, antipolar or centred for 17 of 17 compounds (mark met). The marks are our own, and were set beforehand. Nearly all those measurements are of bulk crystals, and some at room temperature. They don't include the lattices of SnS, SnSe, GeS or GeSe, on which the methods differ far more.", "Polarisations and barriers weren't checked against measurements. In an early sample of these monolayers, r²SCAN+rVV10's barriers differ from the RPA's by 4.6% (4 cases, mostly above, and 8% at worst). A barrier depends steeply on the lattice. Repeats with other shakes and four times the search found no lower form, and moved the relaxed barriers by up to 0.2 meV a cell in SnS, GeSe and In₂Se₃, and 2.5 meV (0.9%) in CuInP₂S₆.", "In an early sample, Quantum ESPRESSO differs from VASP by 0.1% (2 cases, mostly below, and 0.8% at worst) in the polarisation, and 3.0% (2 cases, and 47% at worst) in the barrier. Each such percentage is the sum of the differences' sizes over the sum of the values'. A later case can differ by more than the sample's worst.", "Band edges and gaps weren't checked against measurements. These methods' gaps, HSE06's included, are usually under a free layer's quasiparticle gap."], "doubts": ["Some of these results are doubtful; see the notes after them."], "verdict": {"r²SCAN+rVV10": "The polar form survives a small shake, but its path of reversal runs downhill from it, with no barrier.", "r²SCAN": "The polar form is unstable. When shaken it falls by 135.1 meV a cell, to a form whose shift is 0.00 Å in size. So no barrier is given.", "PBEsol": "The polar form is a local minimum.", "LDA": "The polar form is a local minimum.", "methods_agree_on_whether_it_has_a_stable_polar_form": "no", "lower_forms": "Another form, listed below or met on the path of reversal, lies under it by at least 146 meV a cell in r²SCAN+rVV10, 159 meV a cell in r²SCAN, 40 meV a cell in PBEsol and 25 meV a cell in LDA."}, "form_relaxed_from_a_polar_start": {"r²SCAN+rVV10": {"lattice_A": [4.029], "thickness_A": 6.53, "polar_shift_A": 0.39}, "r²SCAN": {"lattice_A": [4.05], "thickness_A": 6.52, "polar_shift_A": 0.389}, "PBEsol": {"lattice_A": [4.014], "thickness_A": 6.53, "polar_shift_A": 0.411}, "LDA": {"lattice_A": [3.976], "thickness_A": 6.48, "polar_shift_A": 0.409}, "r²SCAN+rVV10_bonds_A": ["Ga: 1 Se at 2.33, 3 Te at 2.65", "Ga: 3 Te at 2.71, 3 Se at 2.80"], "polarisation_pC_per_m": {"r²SCAN+rVV10": -8.37, "r²SCAN": -8.1, "PBEsol": -7.86, "LDA": -8.13, "HSE06": -8.6}, "potential's_step_V": {"r²SCAN+rVV10": -0.946, "r²SCAN": -0.915, "PBEsol": -0.888, "LDA": -0.918, "HSE06": -0.971}, "gap_eV": {"r²SCAN+rVV10": 0.869, "r²SCAN": 0.93, "PBEsol": 0.575, "PBEsol with spin–orbit coupling": 0.3, "LDA": 0.501, "HSE06": 1.233}, "valence_and_conduction_edges_against_the_vacuum_above_eV": {"r²SCAN+rVV10": [-5.668, -4.799], "r²SCAN": [-5.699, -4.769], "PBEsol": [-5.385, -4.811], "PBEsol with spin–orbit coupling": [-5.101, -4.801], "LDA": [-5.514, -5.014], "HSE06": [-5.855, -4.622]}, "their_places": {"r²SCAN+rVV10": ["0.09 of the way from Γ to M", "M"], "PBEsol with spin–orbit coupling": ["Γ", "0.96 of the way from Γ to M"], "HSE06": ["Γ", "M"]}}, "other_forms'_energies_on_that_lattice_meV_per_cell": {"with sixfold metals and the middle anion centred (AbCaB)": {"r²SCAN+rVV10": 718.84, "r²SCAN": 792.57, "PBEsol": 547.09, "LDA": 508.74}, "with both metals fourfold": {"r²SCAN+rVV10": -104.02, "r²SCAN": -135.07, "PBEsol": -21.27, "LDA": -6.6}, "polar, but stacked as AbBaC": {"r²SCAN+rVV10": 20.47, "r²SCAN": 19.24, "PBEsol": 24.08, "LDA": 26.37}}, "other_forms'_energies_on_their_own_lattices_meV_per_cell": {"with sixfold metals and the middle anion centred (AbCaB)": {"r²SCAN+rVV10": 591.6, "r²SCAN": 679.84, "PBEsol": 353.82, "LDA": 307.93}, "with both metals fourfold": {"r²SCAN+rVV10": -125.46, "r²SCAN": -159.22, "PBEsol": -39.66, "LDA": -24.56}, "with one fourfold metal, as in the polar form, but sheared": {"r²SCAN+rVV10": -5.09, "r²SCAN": -8.75}, "polar, but stacked as AbBaC": {"r²SCAN+rVV10": 20.37, "r²SCAN": 19.09, "PBEsol": 23.82, "LDA": 26.07}}, "reversal_with_the_lattice_held": {"barrier_meV_per_cell": {"PBEsol": 5.14, "LDA": 10.2}, "deeper_well": "In PBEsol and LDA this path passes through a deeper well, out of which the climb is greater than the barrier.", "methods_agree_that_the_top_is_above_the_polar_form": "yes", "route": {"PBEsol": "By the form with both metals fourfold, with a top on each side of that.", "LDA": "By the form with both metals fourfold, with a top on each side of that."}}, "other_forms_in_larger_cells": {"search": "The learned potential PET-MAD relaxed 96 shaken starts in cells of 1×1, 2×1, 1×2, 3×1 and 2×2, on the polar form's lattice. r²SCAN+rVV10 then roughly relaxed its lowest other forms, which can lead back to one that is listed above.", "r²SCAN+rVV10": [{"cell": "1×1", "energy_over_the_polar_form_meV_per_cell": -146.0, "space_group_within_0.1_A": "Amm2", "size_of_its_step_V": 0.0, "thickness_A": 6.73}, {"cell": "1×1", "energy_over_the_polar_form_meV_per_cell": -101.0, "space_group_within_0.1_A": "Cm", "size_of_its_step_V": 0.12, "thickness_A": 6.72}]}, "r²SCAN+rVV10_structure_relaxed_from_a_polar_start": {"cell_A": [[3.4888, -2.0143, 0.0], [3.4888, 2.0143, 0.0], [0.0, 0.0, 21.0]], "fractional_positions": {"Te": "0.0000 0.0000 0.3446; 0.0000 0.0000 0.6554", "Ga": "0.3333 0.3333 0.4046; 0.6667 0.6667 0.5896", "Se": "0.3333 0.3333 0.5157"}}, "notes_on_the_results": {"doubts": ["In r²SCAN+rVV10, r²SCAN, PBEsol and LDA the gap closes with no polar shift or at the top, so those energies depend more on the k-mesh.", "No result for HSE06: VASP's electrons didn't converge."]}, "run_times": ["r²SCAN+rVV10 relaxation in VASP, 6 runs (5 atoms): 312 to 1,021 s each on 8 vCPUs (AMD EPYC, Intel Xeon).", "r²SCAN+rVV10 single point and bands in VASP (5 atoms): 127 s on 16 vCPUs (AMD EPYC).", "r²SCAN+rVV10 relaxation in VASP, 14 runs (5 atoms): 426 to 1,905 s each on 16 vCPUs (AMD EPYC, Intel Xeon).", "r²SCAN+rVV10 elastic band in VASP, 2 runs (5 atoms): 1,590 to 1,990 s each on 32 vCPUs (AMD EPYC).", "r²SCAN+rVV10 single points in VASP, 5 runs (5 atoms): 104 to 289 s each on 16 vCPUs (AMD EPYC, Intel Xeon).", "r²SCAN+rVV10 single points in VASP, 14 runs (5 atoms): 108 to 252 s each on 32 vCPUs (AMD EPYC, Intel Xeon).", "r²SCAN relaxation in VASP, 5 runs (5 atoms): 157 to 807 s each on 8 vCPUs (AMD EPYC, Intel Xeon).", "r²SCAN single point and bands in VASP (5 atoms): 103 s on 16 vCPUs (AMD EPYC).", "r²SCAN relaxation in VASP, 10 runs (5 atoms): 183 to 1,890 s each on 16 vCPUs (AMD EPYC).", "r²SCAN single points in VASP, 5 runs (5 atoms): 97 to 131 s each on 16 vCPUs (AMD EPYC).", "r²SCAN single points in VASP, 7 runs (5 atoms): 95 to 202 s each on 32 vCPUs (AMD EPYC, Intel Xeon).", "PBEsol relaxation in VASP, 14 runs (5 atoms): 64 to 1,390 s each on 8 vCPUs (AMD EPYC, Intel Xeon).", "PBEsol single point and bands in VASP (5 atoms): 58 s on 8 vCPUs (AMD EPYC).", "PBEsol single point and bands with spin–orbit coupling in VASP (5 atoms): 268 s on 16 vCPUs (AMD EPYC).", "PBEsol elastic band in VASP (5 atoms): 1,861 s on 32 vCPUs (AMD EPYC).", "PBEsol single points in VASP, 5 runs (5 atoms): 34 to 50 s each on 8 vCPUs (Intel Xeon).", "PBEsol single points in VASP, 8 runs (5 atoms): 59 to 139 s each on 32 vCPUs (Intel Xeon).", "PBEsol single points in VASP, 6 runs (5 atoms): 59 to 86 s each on 16 vCPUs (Intel Xeon).", "LDA relaxation in VASP, 14 runs (5 atoms): 69 to 769 s each on 8 vCPUs (AMD EPYC, Intel Xeon).", "LDA single point and bands in VASP (5 atoms): 99 s on 8 vCPUs (AMD EPYC).", "LDA elastic band in VASP (5 atoms): 2,000 s on 32 vCPUs (AMD EPYC).", "LDA single points in VASP, 5 runs (5 atoms): 41 to 77 s each on 8 vCPUs (AMD EPYC, Intel Xeon).", "LDA single points in VASP, 8 runs (5 atoms): 58 to 97 s each on 32 vCPUs (AMD EPYC, Intel Xeon).", "LDA single points in VASP, 6 runs (5 atoms): 59 to 140 s each on 16 vCPUs (AMD EPYC, Intel Xeon).", "HSE06 single point in VASP, 3 runs (5 atoms): 206 to 399 s each on 32 vCPUs (AMD EPYC).", "r²SCAN+rVV10 single points with spin in VASP (5 atoms): 620 s on 8 vCPUs (AMD EPYC).", "hybrid's single point in VASP, with no result: 984 s on 32 vCPUs (Intel Xeon).", "a search for other forms with the learned potential PET-MAD (20 atoms): 134 s on 16 vCPUs (Intel Xeon).", "r²SCAN+rVV10 single points in VASP (5 atoms): 124 s on 8 vCPUs (Intel Xeon)."]}